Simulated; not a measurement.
{"formula": "AcHTe", "space_group": "P-6m2", "property": "relaxed structure and formation energy", "method": {"name": "r²SCAN+rVV10", "program": "dft", "known_error": "On compounds with a large volume per atom in our tests, it missed measured formation enthalpies by 0.06 eV per atom and volumes by 1.7% on average."}, "notes": ["A learned potential took the relaxation's first steps, and DFT finished it. No distortion of lower symmetry was looked for, except any that an order of spins or orbitals brings, so the crystal may be unstable against one.", "The values with spin–orbit coupling rest on a further run, with no atom moved. All the others leave it out.", "The hull is built from a list of measured and predicted phases of these elements, in the same method. Most of those were relaxed by a learned potential and then loosely by DFT, which in a few left the potential's cell as it was.", "The formation energy leaves out zero-point energy, which matters with so much hydrogen.", "The formation energy is relative to fcc Ac, H₂ molecules and trigonal Te.", "Our list of phases has no other structure of this formula, so none was compared.", "Actinium has no stable isotope, so this crystal is radioactive.", "The gap in r²SCAN+rVV10 is typically 20 to 30% too narrow, by our tests.", "With spin–orbit coupling a gap in r²SCAN+rVV10 is usually too narrow, so it needn't be nearer the real one than the gap without."], "structure": {"cell": {"a": 4.383, "c": 4.573}, "sites": [["Ac", "1a", 0, 0, 0], ["H", "1c", "1/3", "2/3", 0], ["Te", "1f", "2/3", "1/3", 0.5]], "relaxed_in": "r²SCAN+rVV10", "before_relaxation": {"source": "a calculated one from the Alexandria database", "space_group": "P-6m2", "cell": {"a": 4.392, "c": 4.574}, "sites": [["Ac", "1a", 0, 0, 0], ["H", "1c", "1/3", "2/3", 0], ["Te", "1f", "2/3", "1/3", 0.5]]}}, "values": {"formation_energy_eV_per_atom": -1.507, "energy_above_hull_meV_per_atom": 0, "cohesive_energy_eV_per_atom": 4.4, "band_gap_eV": 2.49, "gap_is_direct": false, "least_direct_gap_eV": 2.64, "density_g_per_cm3": 7.76, "volume_Å3_per_atom": 25.37, "magnetic_order": "none", "formation_energy_with_spin_orbit_eV_per_atom": -1.501, "band_gap_with_spin_orbit_eV": 2.3, "least_direct_gap_with_spin_orbit_eV": 2.4, "dimensions_of_bonding": 3, "is_polar": false, "nearest_neighbours_Å": {"Ac–H": 2.53, "Ac–Te": 3.41}, "neighbours": {"Ac": "3 H at 2.53 Å and 6 Te at 3.41 Å [AcH₃Te₆ tricapped trigonal prism]", "H": "3 Ac at 2.53 Å", "Te": "6 Ac at 3.41 Å"}, "lowest_mixture_of_other_formulas": [{"formula": "Ac2H4Te", "space_group": "R-3m", "share_of_atoms": 0.583, "formation_energy_eV_per_atom": -1.052, "structure_is_from": "Alexandria"}, {"formula": "Ac2Te3", "space_group": "Pnma", "share_of_atoms": 0.417, "formation_energy_eV_per_atom": -1.921, "structure_is_by_analogy": true}], "energy_above_that_mixture_meV_per_atom": -93}, "notes_on_the_results": {"notes": ["Through its 3 H and 6 Te, Ac shares faces with 8 Ac, and corners with 12 Ac.", "The relaxed crystal is itself among the listed phases, one from Alexandria.", "No moments survive from a start with parallel spins.", "The band gap is indirect, from A to Γ. The least direct gap lies at Γ."]}, "run_times": {"relaxation_and_ground_state": ["The learned potential PET-MAD, first guess at the structure, which DFT may not use (3 atoms): 13 s on 4 vCPUs (AMD EPYC).", "r²SCAN+rVV10 single point, 3 runs (3 atoms): from 4 s (5×5×5 k-mesh) to 19 s (5×5×5 k-mesh, spin-polarised) on 4 vCPUs (Intel Xeon), summing to 31 s.", "r²SCAN+rVV10 relaxation (3 atoms, 5×5×5 k-mesh, 6 steps): 27 s on 4 vCPUs (Intel Xeon).", "r²SCAN+rVV10 single point with band energies, 3 runs (3 atoms, 135 k-points): from 5 s (bands at 18 k-points) to 10 s (bands at 88 k-points) on 4 vCPUs (Intel Xeon), summing to 20 s.", "r²SCAN+rVV10+SOC single point with band energies, 2 runs (3 atoms, 5×5×5 k-mesh): 12 s (bands at 9 k-points) and 44 s (with a search for the band edges over many further k-points) on 4 vCPUs (Intel Xeon).", "Together these used 9.8 vCPU-minutes."]}}